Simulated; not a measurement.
{"what": "The least recoil energy that knocks H off a surface, as in sputtering and in the ion step of plasma atomic layer etching", "surface": "bare Cu(111), then modified (added H: 4 in the cell, or 6.1 per nm²)", "kick": "It's given to the H atom, along the outward normal.", "series": "Other records change the material, its ending, the modifier, its coverage, the kicked atoms or the angle.", "method": "Born–Oppenheimer molecular dynamics in plane-wave PAW DFT, with r²SCAN in VASP, a cutoff of 400 eV and no dipole correction. It has a shifted 2×2 mesh, Gaussian smearing of 0.2 eV, whose free energy it follows, and the PAW files Cu and H.", "search": "The kicked atoms are given one common velocity, and the rest start still, at 0 K. Velocity Verlet moves them on VASP's forces, with no thermostat and a time step that keeps each move under about 0.1 Å. As bonds stretch, the electrons are solved again from spin-polarised starts, and a lower state is taken. A trial near the threshold then goes back to about where that state became the lower. The energy that it still gains is added to the outward motion of the kicked atoms and their ligands. A trial ends once the leading atom has turned back, or has come clear, with whatever it carries, by 2.5 Å more than the covalent radii's sum and at least 4 Å, or by 0.8 Å less once it's over the whole slab and pulled by under 0.2 eV/Å. One that does neither in 1.6 ps or 700 steps, or that nears the slab's next image, counts as not leaving. One that is clear counts as leaving if it has energy to spare. That is its kinetic energy along the normal, less the binding that remains and the numerical drift of the total energy, of which a hot molecule, or one with atoms that weren't kicked, is charged only its rise's share. The binding comes from the slab and the fragment calculated apart, each neutral and as it stands. Kicks are tried until one that takes it off and one that doesn't lie within 6%. That assumes that a stronger kick never does less, which can fail where the atom runs into others or can take them with it. Where that seemed likely, a weaker kick was tried too.", "limits": "This is one site and one direction, and counts only the first flight. What leaves is taken to be neutral, and the electrons stay in their lowest state that was found. Their total spin is free to change, which a real flight may be too quick for, and would then cost more. There are no vibrations, which would spread the threshold, and no spin–orbit coupling, which would lower it for a heavy open-shell atom. It isn't the ion energy at which sputtering begins, since an ion passes on only part of its energy, and that has to be turned outwards.", "check_against_measurements": "Three thresholds in r²SCAN were checked against electron-beam damage. A threshold's largest part is the energy to free an atom, which was checked by 24 elements' cohesive energies, without zero-point or spin–orbit terms. In r²SCAN those are a mean of 0.36 eV (6%) off, and the differences between elements 0.51 eV (25%), of which 94% have the right sign. The three thresholds meet the marks that were set beforehand, but those differences miss theirs, of 20%, so a comparison between elemental solids is rough. Its bonds to other elements weren't checked.", "slab": "Cu₆₀H₄, over 66 Å². The slab was cut from the bulk crystal, with 5 atomic layers. The lowest 2 are held at the bulk's places. The modified layer is the lowest, in r²SCAN+rVV10 in our DFT code, of those that learned potentials proposed after 8,818 trial structures. A plasma leaves a layer that is less ordered, and often thicker. Its lattice is r²SCAN+rVV10's, from our DFT code. Its free atoms were relaxed in r²SCAN in VASP, to a largest force of 0.02 eV/Å.", "threshold_in_r²SCAN": {"eV": 2.75, "between_eV": [2.669, 2.816], "found": "where the spare energy vanishes, by interpolation", "the_H_leaves_just_above_it_as": "H", "ratio_to_the_frozen_removal_energy": 1.01}, "the_kicked_atoms": {"about": "In r²SCAN, before the kick. Bonds are judged by distance, up to 1.25 times the covalent radii's sum, but none is counted between a compound's cations, and only one for an H on a non-metal. Bader's charges scatter by about 0.1 e between like atoms.", "kicked_mass_Da": 1.0, "depth_of_the_H_under_the_highest_atom_Å": 0.0, "bonds_to_the_rest_Å": {"H–Cu": [1.72, 1.72, 1.75]}, "Bader_charges_e": {"the_kicked_H": -0.27, "mean_of_the_atoms_that_hold_it": {"Cu": 0.17}}}, "frozen_removal_energy": {"about": "The energy to take the kicked atoms far away with every atom frozen, theirs and the slab's, as single points on the r²SCAN structure. The slab and the free atoms are each neutral, and each the lowest that a few starting spins led to. The other methods start from r²SCAN's electronic states, and only rVV10 has long-range dispersion. Nothing relaxes, so it's more than a desorption energy.", "eV": {"r²SCAN": 2.73, "r²SCAN+rVV10": 2.77, "PBEsol": 2.81, "RPBE": 2.4}, "the_methods": "agree that it costs energy", "spread_eV": 0.41, "spread_%_of_r²SCAN's": 15.1, "moments_in_r²SCAN_μB": {"free H": 1, "the slab that is left": 0.0}}, "trials_in_r²SCAN": [{"kick_eV": 2.669, "outcome": "H comes clear, but would fall back", "after_fs": 26, "steps_calculated": 27, "highest_rise_Å": 2.29, "kinetic_energy_along_the_normal_eV": 0.03, "binding_that_remains_eV": 0.1, "spare_eV": -0.08, "gained_by_changes_of_spin_state_eV": 0.03, "drift_of_the_total_energy_%_of_the_kick": 0.6}, {"kick_eV": 2.816, "outcome": "H leaves", "after_fs": 19, "steps_calculated": 26, "highest_rise_Å": 2.28, "kinetic_energy_along_the_normal_eV": 0.19, "binding_that_remains_eV": 0.1, "spare_eV": 0.07, "gained_by_changes_of_spin_state_eV": 0.03, "drift_of_the_total_energy_%_of_the_kick": 0.6}, {"kick_eV": 4.128, "outcome": "H leaves", "after_fs": 11, "steps_calculated": 26, "highest_rise_Å": 2.32, "kinetic_energy_along_the_normal_eV": 1.5, "binding_that_remains_eV": 0.09, "spare_eV": 1.39, "gained_by_changes_of_spin_state_eV": 0.04, "drift_of_the_total_energy_%_of_the_kick": 0.4}], "the_slowest_flight_that_left": {"about": "In r²SCAN, after the kick of 2.816 eV. The rise, the kinetic energy and the pull are along the normal, for the centre of mass of the kicked atoms with any ligands that hung on them, less any that have broken away. Their moment is that within the PAW spheres, which hold only part of it.", "columns": ["fs", "rise_Å", "kinetic_energy_eV", "the_cell's_potential_energy_eV", "pull_back_eV_per_Å", "moment_μB"], "rows": [[2.39, 0.54, 2.28, 0.54, 1.74, 0.0], [5.28, 1.06, 1.26, 1.56, 1.93, 0.0], [9.55, 1.58, 0.49, 2.33, 0.83, 0.28], [14.9, 2.01, 0.25, 2.57, 0.34, 0.34]], "hardest_pull_eV_per_Å": 1.99, "at_a_rise_of_Å": 0.89, "as_H_comes_clear": {"angle_from_the_normal_deg": 3, "kinetic_energy_of_its_sideways_motion_eV": 0.0, "kinetic_energy_of_the_slab_eV": 0.01, "largest_move_of_an_atom_of_the_slab_Å": 0.02}}, "least_energy_of_a_particle_that_could_give_the_kick": {"about": "By the kinematics of one elastic head-on collision, from the r²SCAN threshold. They hold only for one direct hit from behind the atom, as by an electron that has crossed a thin foil, and aren't thresholds for a plasma's ions.", "an_ion_eV": {"He": 4.28, "Ne": 15.2, "Ar": 28.6, "Kr": 58.5, "Xe": 90.9}, "an_electron_keV": 1.26}, "tests_of_the_method": {"The frozen removal energy in r²SCAN on a shifted 4×4 mesh": {"eV": 2.73, "difference_eV": 0.0, "difference_%": 0.0}}, "structure": {"about": "In Å, with atoms counted from 0.", "cell": [[8.721, 0.0, 0.0], [-4.36, 7.553, 0.0], [0.0, 0.0, 23.2]], "symbols": ["Cu", "Cu", "Cu", "Cu", "Cu", "Cu", "Cu", "Cu", "Cu", "Cu", "Cu", "Cu", "Cu", "Cu", "Cu", "Cu", "Cu", "Cu", "Cu", "Cu", "Cu", "Cu", "Cu", "Cu", "Cu", "Cu", "Cu", "Cu", "Cu", "Cu", "Cu", "Cu", "Cu", "Cu", "Cu", "Cu", "Cu", "Cu", "Cu", "Cu", "Cu", "Cu", "Cu", "Cu", "Cu", "Cu", "Cu", "Cu", "Cu", "Cu", "Cu", "Cu", "Cu", "Cu", "Cu", "Cu", "Cu", "Cu", "Cu", "Cu", "H", "H", "H", "H"], "positions": [[-1.454, 2.518, 2.0], [-1.454, 5.035, 2.0], [-3.634, 6.294, 2.0], [0.727, 1.259, 2.0], [0.727, 3.776, 2.0], [2.907, 0.0, 2.0], [2.907, 2.518, 2.0], [2.907, 5.035, 2.0], [0.727, 6.294, 2.0], [5.087, 1.259, 2.0], [5.087, 3.776, 2.0], [7.267, 0.0, 2.0], [-0.727, 1.259, 4.056], [-0.727, 3.776, 4.056], [-2.907, 5.035, 4.056], [1.454, 0.0, 4.056], [1.454, 2.518, 4.056], [-0.727, 6.294, 4.056], [3.634, 1.259, 4.056], [3.634, 3.776, 4.056], [1.454, 5.035, 4.056], [5.814, 0.0, 4.056], [5.814, 2.518, 4.056], [3.634, 6.294, 4.056], [0.0, -0.005, 6.109], [0.005, 2.517, 6.11], [-2.181, 3.775, 6.109], [-2.185, 6.291, 6.109], [2.178, 1.255, 6.112], [-0.004, 5.025, 6.11], [4.357, 0.004, 6.11], [4.364, 2.512, 6.108], [2.174, 3.777, 6.108], [2.179, 6.292, 6.109], [6.534, 1.251, 6.11], [4.36, 5.035, 6.104], [-3.636, 6.291, 8.218], [0.728, 1.242, 8.177], [-1.453, 2.512, 8.139], [-1.465, 5.035, 8.178], [2.891, -0.007, 8.176], [0.725, 3.774, 8.228], [0.722, 6.291, 8.139], [5.085, 1.256, 8.228], [2.908, 2.519, 8.134], [2.914, 5.04, 8.169], [7.273, -0.01, 8.179], [5.088, 3.785, 8.169], [-2.911, 5.035, 10.344], [1.447, -0.01, 10.348], [-0.739, 1.269, 10.166], [-0.734, 3.776, 10.252], [-0.712, 6.289, 10.165], [1.451, 2.507, 10.253], [1.455, 5.034, 10.248], [5.817, -0.006, 10.252], [3.625, 1.252, 10.253], [3.621, 3.756, 10.163], [3.635, 6.291, 10.344], [5.812, 2.519, 10.248], [0.708, -1.292, 11.288], [2.194, 1.283, 11.212], [2.14, 6.292, 11.206], [-2.163, 3.741, 11.206]], "held_atoms": [0, 1, 2, 3, 4, 5, 6, 7, 8, 9, 10, 11, 12, 13, 14, 15, 16, 17, 18, 19, 20, 21, 22, 23], "kicked_atoms": [60], "direction_of_the_kick": [0, 0, 1], "moves_of_over_0.2_Å_by_the_end_of_the_trial_at_2.816_eV": {"H 60": [-0.02, -0.04, 2.28]}}, "run_times": ["r²SCAN relaxation in VASP (64 atoms): 1,137 s on 32 vCPUs (Intel Xeon).", "single point in VASP (r²SCAN), 7 runs (63 to 64 atoms): 282 to 1,236 s each on 32 vCPUs (AMD EPYC, Intel Xeon).", "single points of a free atom or molecule in VASP, in several spin states (r²SCAN) (1 atoms): 19 s on 16 vCPUs (Intel Xeon).", "a leg of a r²SCAN trajectory in VASP, 3 runs (64 atoms): 2,327 to 4,555 s each on 32 vCPUs (Intel Xeon).", "single points in VASP (r²SCAN, r²SCAN+rVV10, PBEsol, RPBE), 2 runs (63 to 64 atoms): 326 to 387 s each on 32 vCPUs (AMD EPYC).", "single points of a free atom or molecule in VASP, in several spin states (r²SCAN, r²SCAN+rVV10, PBEsol, RPBE) (1 atoms): 44 s on 16 vCPUs (Intel Xeon).", "r²SCAN single point in VASP, with Bader's charges by critic2 (64 atoms): 364 s on 32 vCPUs (AMD EPYC)."]}